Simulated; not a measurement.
{"formula": "C4H4Li2O6", "space_group": "C222_1", "property": "refractive index and optical absorption", "method": {"name": "r²SCAN+rVV10 by independent particles, moved to HSE06's gap, without excitons, local fields, phonons or spin–orbit coupling", "program": "dft", "known_error": "In our tests on 54 crystals with direct gaps over 1.2 eV, it missed the refractive index measured below the gap by 3% on average, while Abbe numbers were about a quarter too high, and absorption near the edge was often only half the measured."}, "notes": ["The onsets share the error of HSE06's gap. In our tests on 19 crystals other than halides to which it gave over 6 eV, HSE06 missed the measured gap, mostly an edge of absorption, by 0.65 eV on average, and was usually too narrow.", "Coordinates of k are in the reciprocal axes of the conventional cell.", "The remaining notes are on the crystal's structure and ground state.", "Another structure of this formula may hold other molecules, as an isomer does, and then isn't a form of the same compound.", "The gap in r²SCAN+rVV10 is typically 20 to 30% too narrow, by our tests."], "caution": "The crystal's structure or ground state is in some doubt; see the notes after the results.", "values": {"refractive_index_at_long_wavelengths": 1.56, "electronic_permittivity": 2.44, "refractive_index_at_589_nm": 1.58, "refractive_index_at_589_nm_by_polarisation": {"along a": 1.6, "along b": 1.61, "along c": 1.52}, "birefringence_at_long_wavelengths": 0.088, "birefringence_at_589_nm": 0.091, "abbe_number": 62, "onset_of_direct_absorption_at_1_per_μm_eV": 6.28, "onset_above_band_gap_eV": 0.04, "onset_of_direct_absorption_at_10_per_μm_eV": 7.41, "direct_absorption_at_589_nm_per_μm": 0, "efficiency_of_an_ideal_solar_cell_0.5_μm_thick_by_direct_absorption_percent": 0.0}, "structure": {"cell": {"a": 5.544, "b": 9.076, "c": 11.794}, "sites": [["Li", "8c", 0.0937, 0.2062, 0.0679], ["H", "8c", 0.0799, 0.4174, 0.8399], ["H", "8c", 0.1355, 0.077, 0.6475], ["C", "8c", 0.027, 0.4709, 0.1852], ["C", "8c", 0.2056, 0.4296, 0.3763], ["O", "8c", 0.119, 0.0163, 0.1345], ["O", "8c", 0.2097, 0.3113, 0.4321], ["O", "8c", 0.21, 0.369, 0.1556]], "relaxed_in": "r²SCAN+rVV10", "starting_structure": "a measured one from the Crystallography Open Database"}, "ground_state": {"method": "r²SCAN+rVV10", "program": "dft", "energy_above_hull_meV_per_atom": 134, "magnetic_order": "none"}, "notes_on_the_results": {"notes": ["Every transition is moved up by 1.32 eV, which makes the least direct gap 6.28 eV, as in HSE06. The band gap in HSE06 is 6.24 eV, and without phonons nothing is absorbed between the two.", "The transition across r²SCAN+rVV10's least direct gap, at a point near k = (0.64, 0, 0), is weak: its Kane energy 2|p|²/m is 0.11 eV, as a mean over polarisations (0.00 along a, 0.02 along b and 0.33 along c). The first transition at that point whose mean Kane energy is 1 eV or more lies 1.94 eV higher.", "Some polarisation reaches 1 per μm at 6.28 eV, and at 6.63 eV all of them do, a spread of 0.35 eV. By axis, it is first reached at 6.37 eV along a, 6.63 eV along b and 6.28 eV along c.", "Up to 13 eV, the mean ε₂, smoothed by 0.1 eV, has peaks of 1.4 at 7.9 eV, 1.8 at 8.5 eV, 1.9 at 10.2 eV and 1.6 at 12.0 eV.", "The remaining notes are on the crystal's structure and ground state.", "Another structure of this formula, a measured one (COD 4508049) in space group P2_1/c, lies 10 meV per atom below the crystal."]}, "run_times": {"this_property": ["HSE06 single point with band energies (32 atoms, 24 k-points, bands at 5 k-points): 29 s on 16 vCPUs (AMD EPYC).", "r²SCAN+rVV10 single point with independent-particle optics (32 atoms, 60 k-points, 75 empty bands, k·p interpolation between the k-points): 6.2 min on 4 vCPUs (AMD EPYC).", "r²SCAN+rVV10 single point with independent-particle optics (32 atoms, 60 k-points, 1 k-point for the optics, 51 empty bands): 16 s on 16 vCPUs (AMD EPYC).", "Together these used 37 vCPU-minutes."]}}